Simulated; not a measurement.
{"subject": "A step of wet etching: the Si–N bond of SiF₂–NH in the ring SiF₂NH(SiH₂NH), attacked in water by F⁻, with 3 further water molecules", "context": "The cluster is a free molecule that stands for one site of silicon nitride, with no lattice to hold it. The etchant is met in ammonium fluoride and buffered HF. Clusters and etchants are crossed systematically, so this needn't be a workable etch, and one step's rate isn't a film's etch rate.", "cluster_smiles": "F[Si:1]1(F)N[SiH2][NH:2]1", "etchant_smiles": "[F-:3]", "numbered_atoms": "1 is the centre, 2 leaves it, and 3 or an atom like it attacks. Protons on N, O, S and halogens are free to move, so the names are of the starting forms.", "total_charge": -1, "method": {"search": "A learned potential (OrbMol-v2), with a correction for the solvent that we fitted to DFT, searched at random for the complexes, intermediates and saddles, with protons passing directly or by way of the other molecules. It kept only paths on which the named etchant breaks the named bond, though a water may bind the centre too, and which leave the cluster's other bonds whole. So an attack by another of the molecules, on another bond or on a capping group may be faster. Most of that search ran on a quicker network that we taught to copy the potential, which then refined the lowest. All structures are closed shells, so no path by way of radicals, or of the solid's own electrons and holes, was searched.", "structures_and_vibrations": "B3LYP-D4 in PySCF, in a C-PCM continuum of water with SMD's radii (but at least 2 Å for metals), then converged the lowest candidates, followed each saddle downhill to both its ends by relaxations in short steps, and gave the vibrations, by differences of its forces. Its basis is def2-SVP on H to F, and def2-TZVP on heavier atoms without the main groups' f functions, with diffuse functions on N, chalcogens and halogens. Every structure, vibration and energy here is from DFT or beyond. ", "energies": "Final energies are single points by PySCF, in the def2-TZVPD basis with density fitting, in SMD's continuum of water at 25 °C, with SMD18's radii for Br and I and at least 2 Å for each metal. Elements past Kr have def2's scalar-relativistic core potentials, and there is no other relativity, no spin–orbit coupling and no counterpoise correction. The second continuum is C-PCM, with 1.2 times the van der Waals radii (1.32 Å for H, and at least 2.4 Å for metals) and no surface tensions. The values in a vacuum are on the same structures. There most ions with two or more negative charges don't bind their last electrons, which only the basis holds in. CCSD(T) is a composite estimate of its basis limit in a vacuum, with ωB97M-V's solvation energy added: Hartree–Fock in quadruple zeta, MP2's correlation extrapolated from triple and quadruple zeta (both by PySCF), and Psi4's DLPNO-CCSD(T) less its local MP2 in triple zeta, with its normal cut-offs, but for a tight one on pairs and looser ones on triples. The bases are jun-cc-pV(n+d)Z for H, B to F and Al to Cl, cc-pwCVnZ for the d block, and aug-cc-pwCVnZ less its highest diffuse shell for the heavier p block, with core potentials from Cu on. The d block's outer cores and the heavier p block's d shells are correlated, and other cores are frozen. On 14 small reactions of ours, the local approximation was 0.014 eV (0.6% of their mean size) from canonical CCSD(T) on average, and at most 0.04 eV (3%), and bound every complex a little too weakly.", "charges_and_bond_orders": "Charges, Wiberg's bond orders (both in intrinsic atomic orbitals) and frontier levels are ωB97M-V's in SMD. Atoms are numbered by their lines in that point's own structure, and angles are in degrees.", "free_energies": "A free energy adds to each method's energy the zero-point and thermal terms of a rigid rotor and harmonic oscillator, with Grimme's free-rotor entropy for soft modes, at 1 mol/L. Each state is the lowest arrangement that was found for it, with no symmetry number or entropy of conformers, so values are for one bond. Changes of conformer and of hydrogen bonds, the moves of protons away from an intermediate's centre or within the reactants' and products' complexes, and a metal's uptake of water are all taken to be fast.", "barriers_and_rates": "The barrier is the largest rise in free energy along the path, from the separate reactants, their complex, or any intermediate that is reached before that rise's top. B3LYP-D4, with estimated thermal terms, judges which minima off the path are so reached. But where such a minimum seemed deep enough to raise the barrier, and its way in lay within about 30 kJ/mol of that top, ωB97M-V at 25 °C settles it for all methods. Every method's barrier is along the path that is lowest by ωB97M-V, which needn't be its own lowest. Rates are Eyring's, with no tunnelling or recrossing. The continuum is that of pure water at 25 °C at every temperature, which is a rough stand-in for a hot or concentrated bath, and its own entropy is counted in the energy. Bringing molecules together costs a gas's entropy here, so a barrier from the separate reactants probably grows too fast with temperature, by roughly 15 kJ/mol in 100 K, and these rates give no reliable activation energy."}, "known_errors": "These calculations missed their check against measurements, in every method. On 31 measured rates of molecules in water, ωB97M-V's barriers are 13 kJ/mol (17%) off on average, which is over a hundredfold in rate. It orders 49 of 53 clearly different pairs of molecules' rates rightly, but its differences are about as far off as the measured ones are large. Against 19 etch rates of Si, Ge and their compounds, each taken as one site's barrier, it's 27 kJ/mol (30%) off, and orders only 16 of 21 clear pairs rightly, so it doesn't predict selectivities. Its 22 activation energies are 30 kJ/mol (51%) too low on average. No molecule tested an oxidation, fluoride's attack on Si, or any bond of Si or Ge but Si–O, and nothing tested HfO₂, ZrO₂, a low-k film or any III–V compound but AlN. For Si–N bonds, ωB97M-V's barriers are 38 kJ/mol (40%) too low on average against six etch rates of silicon nitride, and they wrongly make it faster than silica in dilute HF. In our own tests, three new searches in place of the one, with an earlier and less thorough way of following them up, moved 102 barriers by 4 kJ/mol (6%) on average, 13 of them by over 10, and by at most 26. Converging and vibrating the structures again in a triple-zeta basis on every atom moved 21 smaller cases' barriers by 1.2 kJ/mol (1.4%) on average, and by at most 4. The forces leave out the grid's response. Adding it, on a finer grid, moved 34 structures' free energies by 0.3 kJ/mol on average (0.4% of a typical barrier), and by at most 3.", "separate_reactants": {"about": "The zero of every level is the cluster alone at 1 mol/L, and the etchant together with its waters at 1 mol/L, each in the continuum.", "cluster": {"centre": "Si2", "centre's_charge": 1.96, "centre's_neighbours": [{"atoms": "Si2–N6", "group": "NH(Si), which leaves", "length_ang": 1.693, "bond_order": 0.81, "charge": -1.22, "hydrogen_bonds_accepted": 0}, {"atoms": "Si2–F1", "group": "F", "length_ang": 1.607, "bond_order": 0.64, "charge": -0.57, "hydrogen_bonds_accepted": 0, "angle_from_the_leaving_atom": 117}, {"atoms": "Si2–F3", "group": "F", "length_ang": 1.607, "bond_order": 0.64, "charge": -0.57, "hydrogen_bonds_accepted": 0, "angle_from_the_leaving_atom": 117}, {"atoms": "Si2–N4", "group": "NH(Si)", "length_ang": 1.693, "bond_order": 0.81, "charge": -1.22, "hydrogen_bonds_accepted": 0, "angle_from_the_leaving_atom": 89}], "highest_filled_eV": -9.941, "lowest_empty_eV": 0.866}, "etchant_with_its_waters": {"molecules": "F⁻ + 3 H₂O", "highest_filled_eV": -11.043, "imaginary_modes_counted_as_real_per_cm": ["44i"]}}, "mechanism": "associative: the centre takes a new group, and the bond breaks afterwards", "lowest_path_found": [{"point": "the reactants' complex", "molecules": "Si₂H₄N₂F₂ + F⁻ + 3 H₂O", "free_energy_at_25_C_kJ_per_mol": {"ωB97M-V": 27.8, "PBE0-D3(BJ)": 29.7, "r²SCAN-D4": 25.5, "LC-ωPBE-D3(BJ)": 31.6, "CCSD(T)": 31.6, "ωB97M-V in C-PCM": 27.2}, "energy_without_thermal_terms_by_ωB97M-V_kJ_per_mol": -32.1, "centre": "Si2", "centre's_charge": 1.94, "centre's_neighbours": [{"atoms": "Si2–N6", "group": "NH(Si), which leaves", "length_ang": 1.687, "bond_order": 0.82, "charge": -1.21, "hydrogen_bonds_accepted": 0}, {"atoms": "Si2–F1", "group": "F", "length_ang": 1.613, "bond_order": 0.63, "charge": -0.58, "hydrogen_bonds_accepted": 0, "angle_from_the_leaving_atom": 117}, {"atoms": "Si2–F3", "group": "F", "length_ang": 1.613, "bond_order": 0.63, "charge": -0.58, "hydrogen_bonds_accepted": 0, "angle_from_the_leaving_atom": 117}, {"atoms": "Si2–N4", "group": "NH(Si)", "length_ang": 1.684, "bond_order": 0.84, "charge": -1.23, "hydrogen_bonds_accepted": 0, "angle_from_the_leaving_atom": 90}]}, {"point": "saddle 1", "what": "Between the two ends of its descents, Si2–F7 forms.", "unstable_mode_per_cm": "39i", "that_mode_mostly_changes": ["Si2–F7"], "free_energy_at_25_C_kJ_per_mol": {"ωB97M-V": 31.5, "PBE0-D3(BJ)": 34.0, "r²SCAN-D4": 27.3, "LC-ωPBE-D3(BJ)": 36.9, "CCSD(T)": 33.8, "ωB97M-V in C-PCM": 33.8}, "energy_without_thermal_terms_by_ωB97M-V_kJ_per_mol": -25.7, "centre": "Si2", "centre's_charge": 1.93, "centre's_neighbours": [{"atoms": "Si2–N6", "group": "NH(Si), which leaves", "length_ang": 1.705, "bond_order": 0.79, "charge": -1.22, "hydrogen_bonds_accepted": 0}, {"atoms": "Si2–F1", "group": "F", "length_ang": 1.608, "bond_order": 0.63, "charge": -0.57, "hydrogen_bonds_accepted": 0, "angle_from_the_leaving_atom": 114}, {"atoms": "Si2–F3", "group": "F", "length_ang": 1.608, "bond_order": 0.63, "charge": -0.57, "hydrogen_bonds_accepted": 0, "angle_from_the_leaving_atom": 114}, {"atoms": "Si2–N4", "group": "NH(Si)", "length_ang": 1.693, "bond_order": 0.82, "charge": -1.21, "hydrogen_bonds_accepted": 0, "angle_from_the_leaving_atom": 89}, {"atoms": "Si2–F7", "group": "F", "length_ang": 3.011, "bond_order": 0.05, "charge": -0.68, "hydrogen_bonds_accepted": 3, "angle_from_the_leaving_atom": 164}]}, {"point": "intermediate 1", "what": "an adduct", "molecules": "Si₂H₄N₂F₃⁻ + 3 H₂O", "free_energy_at_25_C_kJ_per_mol": {"ωB97M-V": -12.9, "PBE0-D3(BJ)": -13.2, "r²SCAN-D4": -20.2, "LC-ωPBE-D3(BJ)": -7.5, "CCSD(T)": -12.7, "ωB97M-V in C-PCM": -17.4}, "energy_without_thermal_terms_by_ωB97M-V_kJ_per_mol": -87.2, "centre": "Si2", "centre's_charge": 1.92, "centre's_neighbours": [{"atoms": "Si2–N6", "group": "NH(Si), which leaves", "length_ang": 1.859, "bond_order": 0.57, "charge": -1.19, "hydrogen_bonds_accepted": 1}, {"atoms": "Si2–F1", "group": "F", "length_ang": 1.649, "bond_order": 0.57, "charge": -0.61, "hydrogen_bonds_accepted": 0, "angle_from_the_leaving_atom": 95}, {"atoms": "Si2–F3", "group": "F", "length_ang": 1.655, "bond_order": 0.57, "charge": -0.61, "hydrogen_bonds_accepted": 0, "angle_from_the_leaving_atom": 93}, {"atoms": "Si2–N4", "group": "NH(Si)", "length_ang": 1.757, "bond_order": 0.72, "charge": -1.19, "hydrogen_bonds_accepted": 1, "angle_from_the_leaving_atom": 82}, {"atoms": "Si2–F7", "group": "F", "length_ang": 1.706, "bond_order": 0.51, "charge": -0.65, "hydrogen_bonds_accepted": 0, "angle_from_the_leaving_atom": 174}]}, {"point": "saddle 2", "what": "Between the two ends of its descents, H11 moves from O10 to N4.", "unstable_mode_per_cm": "450i", "that_mode_mostly_changes": ["O10–H11", "N4–H11"], "free_energy_at_25_C_kJ_per_mol": {"ωB97M-V": 7.0, "PBE0-D3(BJ)": 2.3, "r²SCAN-D4": -7.5, "LC-ωPBE-D3(BJ)": 7.3, "CCSD(T)": 9.0, "ωB97M-V in C-PCM": 12.3}, "energy_without_thermal_terms_by_ωB97M-V_kJ_per_mol": -46.5, "centre": "Si2", "centre's_charge": 1.95, "centre's_neighbours": [{"atoms": "Si2–N6", "group": "NH(Si), which leaves", "length_ang": 1.74, "bond_order": 0.75, "charge": -1.19, "hydrogen_bonds_accepted": 1}, {"atoms": "Si2–F1", "group": "F", "length_ang": 1.638, "bond_order": 0.59, "charge": -0.6, "hydrogen_bonds_accepted": 0, "angle_from_the_leaving_atom": 124}, {"atoms": "Si2–F3", "group": "F", "length_ang": 1.635, "bond_order": 0.59, "charge": -0.6, "hydrogen_bonds_accepted": 0, "angle_from_the_leaving_atom": 124}, {"atoms": "Si2–N4", "group": "NH₂(Si)", "length_ang": 1.953, "bond_order": 0.47, "charge": -1.05, "hydrogen_bonds_accepted": 0, "angle_from_the_leaving_atom": 81}, {"atoms": "Si2–F7", "group": "F", "length_ang": 1.681, "bond_order": 0.54, "charge": -0.64, "hydrogen_bonds_accepted": 0, "angle_from_the_leaving_atom": 94}], "other_changing_bonds": [{"atoms": "N4–H11", "length_ang": 1.181, "bond_order": 0.55}, {"atoms": "O10–H11", "length_ang": 1.364, "bond_order": 0.31}], "other_imaginary_modes_counted_as_real_per_cm": ["68i"]}, {"point": "intermediate 2", "what": "an adduct", "molecules": "Si₂H₅N₂F₃ + OH⁻ + 2 H₂O", "free_energy_at_25_C_kJ_per_mol": {"ωB97M-V": -3.3, "PBE0-D3(BJ)": -4.3, "r²SCAN-D4": -14.7, "LC-ωPBE-D3(BJ)": 0.3, "CCSD(T)": -1.3, "ωB97M-V in C-PCM": -2.6}, "energy_without_thermal_terms_by_ωB97M-V_kJ_per_mol": -71.3, "note": "It's the same molecule as intermediate 3, but for its conformer and any protons away from the centre, with a like group named as the one that leaves. So no saddle need be crossed between them.", "centre": "Si2", "centre's_charge": 1.96, "centre's_neighbours": [{"atoms": "Si2–N6", "group": "NH(Si), which leaves", "length_ang": 1.722, "bond_order": 0.78, "charge": -1.2, "hydrogen_bonds_accepted": 0}, {"atoms": "Si2–F1", "group": "F", "length_ang": 1.67, "bond_order": 0.55, "charge": -0.63, "hydrogen_bonds_accepted": 0, "angle_from_the_leaving_atom": 96}, {"atoms": "Si2–F3", "group": "F", "length_ang": 1.636, "bond_order": 0.58, "charge": -0.59, "hydrogen_bonds_accepted": 0, "angle_from_the_leaving_atom": 124}, {"atoms": "Si2–N4", "group": "NH₂(Si)", "length_ang": 1.999, "bond_order": 0.42, "charge": -0.99, "hydrogen_bonds_accepted": 0, "angle_from_the_leaving_atom": 80}, {"atoms": "Si2–F7", "group": "F", "length_ang": 1.634, "bond_order": 0.59, "charge": -0.6, "hydrogen_bonds_accepted": 0, "angle_from_the_leaving_atom": 124}]}, {"point": "intermediate 3", "what": "an adduct", "molecules": "Si₂H₅N₂F₃ + OH⁻ + 2 H₂O", "free_energy_at_25_C_kJ_per_mol": {"ωB97M-V": -3.7, "PBE0-D3(BJ)": -4.7, "r²SCAN-D4": -15.1, "LC-ωPBE-D3(BJ)": -0.1, "CCSD(T)": -1.8, "ωB97M-V in C-PCM": -3.0}, "energy_without_thermal_terms_by_ωB97M-V_kJ_per_mol": -71.3, "note": "It's the same molecule as intermediate 2, but for its conformer and any protons away from the centre, with a like group named as the one that leaves. So no saddle need be crossed between them.", "centre": "Si2", "centre's_charge": 1.96, "centre's_neighbours": [{"atoms": "Si2–N6", "group": "NH₂(Si), which leaves", "length_ang": 1.996, "bond_order": 0.43, "charge": -0.99, "hydrogen_bonds_accepted": 0}, {"atoms": "Si2–F1", "group": "F", "length_ang": 1.671, "bond_order": 0.55, "charge": -0.63, "hydrogen_bonds_accepted": 0, "angle_from_the_leaving_atom": 176}, {"atoms": "Si2–F3", "group": "F", "length_ang": 1.636, "bond_order": 0.58, "charge": -0.59, "hydrogen_bonds_accepted": 0, "angle_from_the_leaving_atom": 90}, {"atoms": "Si2–N4", "group": "NH(Si)", "length_ang": 1.723, "bond_order": 0.78, "charge": -1.2, "hydrogen_bonds_accepted": 0, "angle_from_the_leaving_atom": 80}, {"atoms": "Si2–F7", "group": "F", "length_ang": 1.634, "bond_order": 0.59, "charge": -0.6, "hydrogen_bonds_accepted": 0, "angle_from_the_leaving_atom": 89}]}, {"point": "held point 1", "what": "No clearly lower saddle was found for this part, in which Si2–N6 breaks. So B3LYP-D4 held that bond at a series of lengths, and relaxed each structure from its neighbour, starting from an arrangement that the learned potential had searched for. This is that scan's highest point.", "scan's_lengths_ang": [2.04, 2.19, 2.36, 2.52], "scan's_B3LYP-D4_energies_above_a_minimum_with_the_bond_whole_kJ_per_mol": [9.0, 10.1, 12.1, 11.7], "free_energy_at_25_C_kJ_per_mol": {"ωB97M-V": 1.1, "PBE0-D3(BJ)": 2.0, "r²SCAN-D4": -8.9, "LC-ωPBE-D3(BJ)": 8.9, "CCSD(T)": 3.0, "ωB97M-V in C-PCM": 2.8}, "energy_without_thermal_terms_by_ωB97M-V_kJ_per_mol": -60.5, "centre": "Si2", "centre's_charge": 1.99, "centre's_neighbours": [{"atoms": "Si2–N6", "group": "NH₂(Si), which leaves", "length_ang": 2.358, "bond_order": 0.23, "charge": -0.99, "hydrogen_bonds_accepted": 0}, {"atoms": "Si2–F1", "group": "F", "length_ang": 1.64, "bond_order": 0.58, "charge": -0.59, "hydrogen_bonds_accepted": 1, "angle_from_the_leaving_atom": 177}, {"atoms": "Si2–F3", "group": "F", "length_ang": 1.613, "bond_order": 0.62, "charge": -0.58, "hydrogen_bonds_accepted": 0, "angle_from_the_leaving_atom": 84}, {"atoms": "Si2–N4", "group": "NH(Si)", "length_ang": 1.686, "bond_order": 0.85, "charge": -1.22, "hydrogen_bonds_accepted": 0, "angle_from_the_leaving_atom": 75}, {"atoms": "Si2–F7", "group": "F", "length_ang": 1.613, "bond_order": 0.62, "charge": -0.58, "hydrogen_bonds_accepted": 0, "angle_from_the_leaving_atom": 84}]}, {"point": "the products' complex", "molecules": "Si₂H₆N₂OF₃⁻ + 2 H₂O", "free_energy_at_25_C_kJ_per_mol": {"ωB97M-V": -119.5, "PBE0-D3(BJ)": -107.8, "r²SCAN-D4": -124.1, "LC-ωPBE-D3(BJ)": -110.0, "CCSD(T)": -117.3, "ωB97M-V in C-PCM": -122.1}, "energy_without_thermal_terms_by_ωB97M-V_kJ_per_mol": -198.3, "centre": "Si2", "centre's_charge": 1.94, "centre's_neighbours": [{"atoms": "Si2–N6", "group": "NH₂(Si), which leaves", "length_ang": 3.724, "bond_order": 0, "charge": -1.02, "hydrogen_bonds_accepted": 1}, {"atoms": "Si2–F1", "group": "F", "length_ang": 1.652, "bond_order": 0.57, "charge": -0.61, "hydrogen_bonds_accepted": 0}, {"atoms": "Si2–F3", "group": "F", "length_ang": 1.713, "bond_order": 0.47, "charge": -0.65, "hydrogen_bonds_accepted": 0}, {"atoms": "Si2–N4", "group": "NH(Si)", "length_ang": 1.726, "bond_order": 0.75, "charge": -1.2, "hydrogen_bonds_accepted": 0}, {"atoms": "Si2–F7", "group": "F", "length_ang": 1.746, "bond_order": 0.46, "charge": -0.64, "hydrogen_bonds_accepted": 1}, {"atoms": "Si2–O8", "group": "OH", "length_ang": 1.671, "bond_order": 0.71, "charge": -0.93, "hydrogen_bonds_accepted": 0}]}], "barrier": {"at_25_C_kJ_per_mol": {"ωB97M-V": 31.5, "PBE0-D3(BJ)": 34.0, "r²SCAN-D4": 27.3, "LC-ωPBE-D3(BJ)": 36.9, "CCSD(T)": 33.8, "ωB97M-V in C-PCM": 33.8}, "range_over_the_methods_kJ_per_mol": 9.6, "that_range_as_percent_of_ωB97M-V's_barrier": 31, "by_ωB97M-V_it_runs": "from the separate reactants to saddle 1", "its_parts_by_ωB97M-V_kJ_per_mol": {"energy_in_a_vacuum": -58.9, "the_continuum": 33.2, "zero_point_energy": 5.8, "thermal_enthalpy": 0.6, "minus_T_times_entropy": 50.8}, "the_same_rise_by_the_structures'_B3LYP-D4_kJ_per_mol": 34.8}, "rates": [{"celsius": 25, "barrier_by_ωB97M-V_kJ_per_mol": 31.5, "log10_of_the_rate_per_second_with_1_mol_per_L_of_etchant": {"ωB97M-V": 7.3, "PBE0-D3(BJ)": 6.8, "r²SCAN-D4": 8.0, "LC-ωPBE-D3(BJ)": 6.3, "CCSD(T)": 6.9, "ωB97M-V in C-PCM": 6.9}, "log10_of_the_dilute_rate_constant_from_the_separate_reactants_by_ωB97M-V_L_per_mol_s": 7.3}, {"celsius": 80, "barrier_by_ωB97M-V_kJ_per_mol": 41.1, "log10_of_the_rate_per_second_with_1_mol_per_L_of_etchant": {"ωB97M-V": 6.8, "PBE0-D3(BJ)": 6.4, "r²SCAN-D4": 7.4, "LC-ωPBE-D3(BJ)": 6.0, "CCSD(T)": 6.4, "ωB97M-V in C-PCM": 6.4}}], "net_reaction": {"about": "That bond's reaction with the neutral reagent, between separate molecules in the continuum with no explicit water, each at 1 mol/L but for water, which is pure. Against eight measured equilibria, ωB97M-V's net reactions are 28 kJ/mol (109%) too favourable for the four in which HF replaces a borate's OH, and 6 (47%) off on average for the rest. Against the NBS tables (Wagman et al., J. Phys. Chem. Ref. Data 11, Suppl. 2, 1982), ωB97M-V in SMD hydrates a lone HF 14 kJ/mol (43%) too weakly, and a water 4 kJ/mol (16%) too strongly, which by itself makes the side with HF too high.", "smiles": "F + F[Si]1(F)N[SiH2]N1 >> N[SiH2]N[Si](F)(F)F", "free_energy_at_25_C_kJ_per_mol": {"ωB97M-V": -123.0, "PBE0-D3(BJ)": -118.3, "r²SCAN-D4": -130.4, "LC-ωPBE-D3(BJ)": -117.3, "CCSD(T)": -124.0, "ωB97M-V in C-PCM": -122.6}, "energy_without_thermal_terms_by_ωB97M-V_kJ_per_mol": -158.9}, "other_saddles_or_held_points": {"about": "These are the structures' own B3LYP-D4 energies, with no thermal terms, above the reactants' complex. None is on the paths above.", "list": [{"between": ["the products' complex", "an adduct"], "is_a_saddle": true, "energy_kJ_per_mol": -89.2, "changing_bonds_ang": ["Si–N 2.42"]}, {"between": ["an adduct", "an adduct"], "is_a_saddle": true, "energy_kJ_per_mol": -53.8, "changing_bonds_ang": ["Si–O 2.48"]}, {"between": ["an adduct", "an adduct"], "is_a_saddle": true, "energy_kJ_per_mol": -48.5, "changing_bonds_ang": ["Si–F 2.69"]}, {"between": ["an adduct", "an adduct"], "is_a_saddle": true, "energy_kJ_per_mol": -47.6, "changing_bonds_ang": ["Si–F 2.60"]}, {"between": ["an adduct", "an adduct"], "is_a_saddle": true, "energy_kJ_per_mol": -37.5, "changing_bonds_ang": ["N–H 1.22", "F–H 1.06", "O–H 1.30", "O–H 1.31"]}, {"between": ["intermediate 1", "an adduct"], "is_a_saddle": true, "energy_kJ_per_mol": -25.7, "changing_bonds_ang": ["Si–O 2.42"]}, {"between": ["an adduct", "an adduct"], "is_a_saddle": true, "energy_kJ_per_mol": -24.9, "changing_bonds_ang": ["N–H 1.37", "F–H 1.08", "O–H 1.15", "O–H 1.29"]}, {"between": ["an adduct", "an adduct"], "is_a_saddle": true, "energy_kJ_per_mol": -15.9, "changing_bonds_ang": ["N–H 1.29", "O–H 1.03", "O–H 1.55", "O–H 1.22"]}, {"between": ["the products' complex", "intermediate 1"], "is_a_saddle": true, "energy_kJ_per_mol": -6.6, "changing_bonds_ang": ["Si–N 2.57"]}, {"between": ["an adduct", "an adduct"], "is_a_saddle": true, "energy_kJ_per_mol": -2.6, "changing_bonds_ang": ["Si–N 1.80", "Si–O 1.80", "F–H 1.13", "O–H 1.22"]}, {"between": ["an adduct", "an adduct"], "is_a_saddle": true, "energy_kJ_per_mol": 1.2, "changing_bonds_ang": ["O–H 1.56", "O–H 2.52", "O–H 1.03"]}, {"between": ["the reactants' complex", "an adduct"], "is_a_saddle": true, "energy_kJ_per_mol": 3.6, "changing_bonds_ang": ["Si–O 2.76"]}, {"between": ["the reactants' complex", "an adduct"], "is_a_saddle": true, "energy_kJ_per_mol": 5.5, "changing_bonds_ang": ["Si–O 2.54"]}, {"between": ["intermediate 1", "an adduct"], "is_a_saddle": true, "energy_kJ_per_mol": 18.1, "changing_bonds_ang": ["Si–O 2.02", "N–H 1.20", "O–H 1.34"]}]}, "starts_in_the_search": 8803, "series": ["SiF₂ in a ring of NH and SiH₂, in which what changes is the ring's size", "SiF₂–NH in the ring SiF₂NH(SiH₂NH) with each etchant"], "structures_ang": {"the separate cluster": ["F 0.616 1.987 1.460", "Si 0.339 1.139 0.123", "F 0.647 2.247 -0.998", "N 1.138 -0.347 -0.027", "Si -0.368 -1.236 -0.133", "N -1.144 0.328 0.023", "H 2.111 -0.633 -0.057", "H -0.621 -2.175 0.982", "H -0.601 -1.925 -1.422", "H -2.117 0.614 0.051"], "the reactants' complex": ["F 2.478 2.089 0.145", "Si 0.950 1.934 0.636", "F 0.329 3.295 0.035", "N 0.683 1.616 2.268", "Si -0.151 0.078 1.907", "N 0.166 0.495 0.236", "F -0.595 -1.560 -1.711", "O -1.258 -2.005 0.757", "O -1.692 0.477 -2.926", "O 2.011 -1.787 -1.770", "H 0.871 2.106 3.134", "H 0.594 -1.052 2.495", "H -1.543 0.135 2.398", "H -0.025 -0.039 -0.609", "H -1.060 -1.888 -0.215", "H -2.219 -1.914 0.830", "H -1.585 1.208 -2.300", "H -1.279 -0.304 -2.467", "H 1.019 -1.708 -1.760", "H 2.304 -1.174 -1.081"], "saddle 1": ["F -1.252 1.407 -0.902", "Si 0.250 1.245 -0.352", "F 0.078 1.659 1.192", "N 1.121 -0.149 -0.758", "Si 2.334 0.756 -1.631", "N 1.411 2.172 -1.189", "F -1.290 -1.002 0.930", "O -3.625 0.023 0.491", "O -0.080 -0.676 3.199", "O -0.035 -2.958 -0.175", "H 0.930 -1.142 -0.643", "H 2.405 0.471 -3.084", "H 3.702 0.696 -1.066", "H 1.570 3.165 -1.312", "H -3.443 0.761 -0.109", "H -2.725 -0.375 0.659", "H 0.318 0.205 3.134", "H -0.551 -0.792 2.327", "H -0.535 -3.231 -0.957", "H -0.584 -2.234 0.245"], "intermediate 1": ["F 0.160 -0.202 -1.987", "Si 0.915 1.026 -1.186", "F 2.388 1.299 -1.889", "N 0.216 1.835 0.209", "Si 1.111 0.975 1.418", "N 1.625 -0.068 0.140", "F 0.218 2.151 -2.262", "O -2.343 -1.955 -0.266", "O 0.281 -2.461 0.218", "O -2.563 0.757 0.342", "H -0.235 2.745 0.215", "H 0.278 0.340 2.472", "H 2.177 1.753 2.106", "H 2.575 -0.428 0.065", "H -2.473 -2.114 -1.213", "H -2.488 -0.197 0.111", "H -1.386 -2.165 -0.102", "H 0.422 -2.808 1.112", "H 0.765 -1.574 0.202", "H -1.643 1.092 0.296"], "saddle 2": ["F 0.172 -0.036 2.059", "Si -0.765 0.495 0.825", "F -2.008 -0.528 0.539", "N 0.360 -0.442 -0.468", "Si 0.571 1.038 -1.414", "N -0.357 1.841 -0.200", "F -1.702 1.420 1.870", "O 1.790 3.182 1.509", "O -0.427 -3.870 0.547", "O -0.632 -2.457 -1.660", "H -0.145 -1.348 -1.033", "H -0.056 0.955 -2.752", "H 1.980 1.470 -1.543", "H -0.819 2.748 -0.196", "H 2.255 2.441 1.928", "H 1.105 2.753 0.960", "H -0.536 -3.333 -0.306", "H -0.435 -3.208 1.254", "H -1.565 -2.288 -1.856", "H 1.216 -0.833 -0.064"], "intermediate 2": ["F -1.479 0.301 3.433", "Si -0.949 -0.279 1.959", "F -1.992 0.670 1.130", "N -0.184 -0.946 0.236", "Si 1.451 -0.457 0.763", "N 0.710 0.115 2.203", "F -1.592 -1.757 2.226", "O -0.681 2.581 -0.814", "O 1.404 -1.010 -2.898", "O -0.699 0.321 -2.114", "H -0.319 -1.950 0.086", "H 2.366 -1.610 0.903", "H 2.046 0.569 -0.116", "H 1.095 0.576 3.024", "H -0.710 1.717 -1.349", "H -1.146 2.355 0.005", "H 0.575 -0.485 -2.632", "H 2.135 -0.384 -2.802", "H -1.524 0.133 -2.584", "H -0.506 -0.461 -0.661"], "intermediate 3": ["F -0.805 -0.547 -3.616", "Si -0.909 -0.274 -1.971", "F -0.113 1.151 -2.087", "N -0.158 -1.752 -1.502", "Si -0.208 -1.672 0.213", "N -0.980 -0.074 0.014", "F -2.526 -0.045 -2.037", "O 2.431 1.301 -0.484", "O 0.581 1.738 1.306", "O -0.040 0.243 3.356", "H 0.204 -2.460 -2.136", "H 1.096 -1.591 0.900", "H -1.091 -2.644 0.894", "H -1.931 0.008 0.387", "H 1.727 1.504 0.220", "H 1.917 1.232 -1.302", "H 0.292 2.659 1.359", "H -0.416 0.726 0.445", "H 0.216 0.853 2.584", "H 0.714 -0.356 3.457"], "held point 1": ["F -0.498 0.611 -2.237", "Si -1.276 -0.240 -1.072", "F -2.535 0.754 -0.903", "N -0.088 -0.384 0.115", "Si -0.741 -1.246 1.451", "N -2.301 -1.463 0.664", "F -1.720 -1.485 -1.996", "O 2.431 0.895 0.064", "O 1.112 2.538 1.586", "O 2.454 0.648 -2.528", "H 0.860 0.058 0.045", "H -0.859 -0.456 2.696", "H -0.080 -2.540 1.732", "H -2.575 -2.412 0.399", "H 3.073 0.345 0.535", "H 2.490 0.732 -1.514", "H 0.213 2.177 1.586", "H -3.113 -1.001 1.078", "H 1.504 0.585 -2.711", "H 1.647 1.887 1.011"], "the products' complex": ["F 1.712 0.359 -1.456", "Si 1.147 -1.078 -0.867", "F -0.069 -1.067 -2.073", "N -0.060 -1.095 0.367", "Si -1.750 -0.854 0.160", "N -2.097 0.717 -0.525", "F 2.410 -1.017 0.337", "O 1.824 -2.438 -1.564", "O -0.206 2.500 0.552", "O 2.027 1.373 1.821", "H 0.279 -1.048 1.326", "H -2.361 -1.947 -0.638", "H -2.377 -0.842 1.505", "H -1.930 0.809 -1.529", "H -3.030 1.086 -0.326", "H 2.622 -2.747 -1.111", "H -0.692 3.122 1.112", "H -0.900 1.878 0.192", "H 1.227 1.739 1.379", "H 2.222 0.549 1.336"]}, "run_times": ["search by a learned potential (OrbMol-v2) plus a model of solvation, 5 runs (10 to 20 atoms): 93 to 891 s each on 16 vCPUs (AMD EPYC, Intel Xeon).", "convergence of saddles, with the descents to their ends, by B3LYP-D4 in C-PCM water, in PySCF, 15 runs (20 atoms): 183 to 1,155 s each on 8 vCPUs (AMD EPYC, Intel Xeon).", "relaxation of the lowest candidates by B3LYP-D4 in C-PCM water, in PySCF, 9 runs (20 atoms): 134 to 428 s each on 8 vCPUs (AMD EPYC, Intel Xeon).", "vibrations by B3LYP-D4 in C-PCM water, in PySCF, 15 runs (20 atoms): 254 to 757 s each on 16 vCPUs (AMD EPYC, Intel Xeon).", "def2-TZVPD single points in PySCF, in four functionals in SMD water, and in ωB97M-V also in C-PCM and a vacuum, 24 runs (2 to 20 atoms): 11 to 602 s each on 4 vCPUs (AMD EPYC, Intel Xeon).", "relaxed scan of a bond by B3LYP-D4 in C-PCM water, in PySCF (20 atoms): 233 s on 8 vCPUs (Intel Xeon).", "search by a learned potential (OrbMol-v2) plus a model of solvation, 2 runs (2 to 10 atoms): 11 to 167 s each on 4 vCPUs (AMD EPYC).", "relaxation of the lowest candidates by B3LYP-D4 in C-PCM water, in PySCF, 4 runs (2 to 12 atoms): 12 to 225 s each on 4 vCPUs (AMD EPYC, Intel Xeon).", "vibrations by B3LYP-D4 in C-PCM water, in PySCF, 4 runs (2 to 12 atoms): 7 to 232 s each on 4 vCPUs (AMD EPYC, Intel Xeon)."]}